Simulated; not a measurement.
{"formula": "Ir2CuGa", "space_group": "Fm-3m", "property": "Mössbauer parameters", "of": {"nucleus": "193Ir"}, "method": {"name": "r²SCAN", "program": "dft", "known_error": "In our tests its isomer shifts missed 7 measured ones by 0.12 mm/s on average, of a range of 2.5, but none was in an alloy."}, "notes": ["The parameters are for atoms at rest. They are calculated with harder PAW data than usual. Velocities are for the γ ray of 73 keV.", "The isomer shift is against Ir metal, from the density at the nucleus by a straight line that is fitted to the measured shifts of 7 sites. So few sites make the known error itself unsure, and five of them are complex ions, which we calculated in salts of our own choice.", "The values leave out spin–orbit coupling."], "values": {"sites": {"Ir": {"isomer_shift_mm_per_s": -1.11, "quadrupole_splitting_mm_per_s": 0}}}, "structure": {"cell": {"a": 5.973}, "sites": [["Ir", "8c", 0.25, 0.25, 0.25], ["Cu", "4a", 0, 0, 0], ["Ga", "4b", 0.5, 0.5, 0.5]], "relaxed_in": "r²SCAN", "starting_structure": "a calculated one from the Alexandria database"}, "ground_state": {"method": "r²SCAN", "program": "dft", "energy_above_hull_meV_per_atom": 75, "magnetic_order": "none"}, "notes_on_the_results": {"notes": ["By Löwdin's projections, Ir's d orbitals hold 8.16 electrons. These counts move charge from anions to cations, so they compare only between sites with like neighbours, and to about 0.03 electron."]}, "run_times": {"this_property": ["r²SCAN single point with electric field gradients, 2 runs (4 atoms, 800 eV cutoff): 26 s (19×19×19 k-mesh) and 59 s (27×27×27 k-mesh) on 4 vCPUs (AMD EPYC).", "r²SCAN single point (4 atoms, 16×16×16 k-mesh): 11 s on 4 vCPUs (AMD EPYC).", "Together these used 6.4 vCPU-minutes."]}}